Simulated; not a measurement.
{"material": "amorphous Sr₀.₅Ta₀.₅O₁.₀₇N₀.₄₆ on 4H-SiC", "family": "amorphous insulators on GaN and silicon carbide", "design": {"channel": "4H-SiC", "host": "Ta", "guest": "Sr", "share": 0.5, "nitrogen": 0.3}, "what": "one cell of amorphous Sr₀.₅Ta₀.₅O₁.₀₇N₀.₄₆", "formula": "Sr20Ta20N18O43", "method": "Quenched from the melt with the learned potential PET-MAD, which also gave the vibrations, and relaxed with its cell in r²SCAN (our DFT code). The gap with vibrations is from one snapshot, so its difference from the gap at rest is noisy. A gap is at Γ. It passes over one filled level for every 20 anions, and up to as many empty ones that are spread over fewer than ten atoms. The optical permittivity is from r²SCAN in VASP.", "check_against_measurements": {"summary": "Barriers for holes were compared with 18 photoemission values from three groups, mostly of simple oxides on GaN. A change of insulator within one group's values was 0.63 eV off, against 1.03 eV for predicting no change, but among the metal oxides alone it was hardly better than predicting no change. Barriers for electrons failed the same check (1.6 eV off, no better than no change), and oxynitrides, the interface's own dipole and the other properties are unchecked.", "properties": {"barrier for holes": {"bar": "missed, with an error in a change of 0.63 eV, where 0.5 was allowed and predicting no change gives 1.03", "least_change_taken_as_resolved": "0.65 eV"}}, "failed": {"barrier for electrons": "an error in a change of 1.63 eV, against a bar of 0.50 and 1.60 for predicting no change"}}, "known_limit": "Against 12 measured cases on GaN and SiC, ten of this method's conduction edges were within about 0.8 eV, as often high as low. MgO's was about 3 eV too low, and that of an oxide of Al and Ti 1.5 eV too high. So a change in the barrier for electrons between insulators was no better than predicting none.", "caveats": ["By our own rule, a cell is partly crystallised if its cations' strongest Bragg peak is over half a perfect crystal's. Glassy ones have 0.15 to 0.4 of it, and some lie between.", "The hybrid's gaps of these glasses can miss those of real films by about 2 eV either way. Silica's is 9.9 eV against a measured 8.9 (Afanas'ev and Stesmans, 2000), and MgO's barriers on GaN are 2.3 eV for holes and 0.1 for electrons, against a measured 1.2 and 2.8 (Supardan and colleagues, 2019)."], "quench_ps": 14.1, "partly_crystallised": false, "density_g_cm3": 6.036, "optical_permittivity_zz": 3.808, "gap_ev": {"r2scan": 3.383, "hse06": 4.187, "dielectric_dependent_pbe0": 5.023, "dielectric_dependent_pbe0_with_vibrations": 4.594}, "cations": {"Sr": {"anions_around": 6.3, "median_bond_angstrom": 2.569}, "Ta": {"anions_around": 4.8, "median_bond_angstrom": 1.939}}, "largest_force_left_ev_angstrom": 0.039, "structure_from_learned_potential": {"lattice_angstrom": [[12.114, 0.0, 0.0], [0.0, 12.114, 0.0], [0.0, 0.0, 12.114]], "sites_fractional": [["O", 0.1563, 0.4763, 0.5235], ["N", 0.8737, 0.0402, 0.3168], ["N", 0.6534, 0.527, 0.6138], ["O", 0.194, 0.96, 0.9933], ["Ta", 0.761, 0.6115, 0.354], ["N", 0.1034, 0.528, 0.8103], ["O", 0.0729, 0.0593, 0.6816], ["O", 0.0184, 0.3846, 0.6714], ["N", 0.3772, 0.1337, 0.554], ["Sr", 0.3355, 0.9381, 0.1452], ["Sr", 0.2269, 0.1686, 0.9617], ["O", 0.0902, 0.2594, 0.8475], ["O", 0.8344, 0.4281, 0.1002], ["Sr", 0.1828, 0.8878, 0.6805], ["O", 0.0398, 0.4238, 0.0072], ["O", 0.5194, 0.8364, 0.1773], ["Sr", 0.0508, 0.1243, 0.2866], ["O", 0.7523, 0.7552, 0.7078], ["Ta", 0.181, 0.8413, 0.3706], ["O", 0.8601, 0.0093, 0.8241], ["Ta", 0.5326, 0.4386, 0.5663], ["Ta", 0.7872, 0.0678, 0.441], ["Ta", 0.2806, 0.5844, 0.5222], ["Sr", 0.5335, 0.1837, 0.3978], ["O", 0.1773, 0.1818, 0.4332], ["Sr", 0.7739, 0.1883, 0.8847], ["Sr", 0.1741, 0.3676, 0.3403], ["Ta", 0.4407, 0.1768, 0.6871], ["N", 0.5316, 0.3044, 0.6548], ["O", 0.3047, 0.7861, 0.7978], ["Ta", 0.9171, 0.0646, 0.693], ["N", 0.7343, 0.727, 0.4622], ["N", 0.3789, 0.313, 0.2519], ["Ta", 0.6049, 0.8787, 0.0538], ["Sr", 0.7316, 0.3549, 0.2748], ["O", 0.8624, 0.6597, 0.2501], ["Sr", 0.8234, 0.38, 0.593], ["Sr", 0.1608, 0.2318, 0.6423], ["Ta", 0.0729, 0.5409, 0.6501], ["Ta", 0.018, 0.3928, 0.8405], ["O", 0.9653, 0.3226, 0.2594], ["Sr", 0.0009, 0.6146, 0.1062], ["N", 0.1746, 0.6868, 0.9701], ["O", 0.1542, 0.532, 0.2166], ["Ta", 0.7925, 0.4864, 0.9599], ["Ta", 0.6655, 0.6884, 0.6017], ["Sr", 0.4941, 0.8324, 0.7915], ["Ta", 0.4498, 0.454, 0.2925], ["N", 0.652, 0.0287, 0.9871], ["O", 0.7438, 0.8804, 0.1248], ["O", 0.4101, 0.0296, 0.3379], ["O", 0.6471, 0.0117, 0.4035], ["N", 0.3235, 0.5008, 0.3833], ["O", 0.4974, 0.0525, 0.7768], ["O", 0.6229, 0.7657, 0.9524], ["O", 0.8613, 0.2059, 0.6955], ["N", 0.2556, 0.9249, 0.4974], ["N", 0.1946, 0.6523, 0.6496], ["N", 0.2118, 0.7757, 0.2258], ["O", 0.4079, 0.5314, 0.6004], ["Ta", 0.2356, 0.6474, 0.8255], ["Sr", 0.2502, 0.4813, 0.0395], ["O", 0.1933, 0.9909, 0.2996], ["N", 0.547, 0.4021, 0.4142], ["Ta", 0.4665, 0.2755, 0.1276], ["N", 0.857, 0.3912, 0.8507], ["O", 0.034, 0.8198, 0.405], ["Ta", 0.288, 0.0597, 0.4309], ["Ta", 0.9745, 0.3112, 0.1076], ["O", 0.3741, 0.3337, 0.0092], ["O", 0.1092, 0.2338, 0.1161], ["O", 0.8574, 0.6232, 0.9595], ["O", 0.417, 0.1245, 0.0608], ["O", 0.5461, 0.4125, 0.1517], ["O", 0.9862, 0.8204, 0.0543], ["O", 0.4609, 0.9281, 0.9714], ["O", 0.3253, 0.2269, 0.7735], ["O", 0.3472, 0.5539, 0.8677], ["O", 0.8123, 0.4811, 0.4119], ["Sr", 0.4856, 0.4028, 0.856], ["Sr", 0.8334, 0.8158, 0.8927], ["O", 0.6414, 0.4987, 0.9437], ["N", 0.8547, 0.9937, 0.5681], ["O", 0.0464, 0.8359, 0.8224], ["N", 0.2725, 0.7085, 0.4252], ["Sr", 0.525, 0.8594, 0.3926], ["O", 0.7545, 0.2221, 0.4443], ["Sr", 0.5668, 0.6145, 0.0947], ["Sr", 0.7454, 0.0826, 0.1631], ["Ta", 0.1094, 0.8326, 0.9629], ["Sr", 0.9109, 0.794, 0.5618], ["N", 0.393, 0.5807, 0.1884], ["O", 0.9427, 0.6042, 0.6135], ["O", 0.5331, 0.7651, 0.5992], ["O", 0.5931, 0.2039, 0.2002], ["Sr", 0.908, 0.8514, 0.2395], ["O", 0.876, 0.2022, 0.0638], ["O", 0.6308, 0.5754, 0.2808], ["Ta", 0.2671, 0.6287, 0.2692], ["Ta", 0.5164, 0.0826, 0.9394], ["O", 0.5686, 0.2294, 0.9169]]}, "structure_after_r2scan": {"lattice_angstrom": [[12.16, 0.112, -0.808], [0.112, 12.469, 0.187], [-0.808, 0.187, 11.509]], "sites_fractional": [["O", 0.1656, 0.4547, 0.5353], ["N", 0.8983, 0.0385, 0.3208], ["N", 0.6497, 0.5281, 0.6073], ["O", 0.1744, 0.9492, 0.0015], ["Ta", 0.7951, 0.6079, 0.3551], ["N", 0.0848, 0.5417, 0.8092], ["O", 0.0869, 0.0853, 0.7543], ["O", 0.9919, 0.3994, 0.6605], ["N", 0.4354, 0.1211, 0.5459], ["Sr", 0.3335, 0.9219, 0.1515], ["Sr", 0.1847, 0.1432, 0.9505], ["O", 0.1115, 0.2968, 0.8414], ["O", 0.8507, 0.4479, 0.1046], ["Sr", 0.154, 0.9243, 0.6673], ["O", 0.045, 0.4183, 0.0181], ["O", 0.5246, 0.8297, 0.1718], ["Sr", 0.069, 0.1121, 0.2755], ["O", 0.7745, 0.7386, 0.709], ["Ta", 0.2098, 0.834, 0.4051], ["O", 0.8488, 0.0164, 0.8521], ["Ta", 0.5277, 0.4414, 0.5541], ["Ta", 0.8221, 0.0695, 0.4443], ["Ta", 0.2945, 0.5575, 0.5538], ["Sr", 0.5614, 0.179, 0.4045], ["O", 0.2048, 0.1608, 0.442], ["Sr", 0.7402, 0.1941, 0.872], ["Sr", 0.1954, 0.3571, 0.3565], ["Ta", 0.4499, 0.2, 0.6849], ["N", 0.556, 0.3093, 0.6428], ["O", 0.2682, 0.7955, 0.7962], ["Ta", 0.9287, 0.0651, 0.7354], ["N", 0.7332, 0.7168, 0.4544], ["N", 0.3597, 0.3146, 0.2416], ["Ta", 0.5966, 0.878, 0.0455], ["Sr", 0.7208, 0.37, 0.2474], ["O", 0.9081, 0.6667, 0.2817], ["Sr", 0.794, 0.3647, 0.5828], ["Sr", 0.1322, 0.2516, 0.6395], ["Ta", 0.0686, 0.5357, 0.6325], ["Ta", 0.0113, 0.4086, 0.8405], ["O", 0.0076, 0.3088, 0.2562], ["Sr", 0.9998, 0.6106, 0.1155], ["N", 0.1571, 0.6915, 0.9746], ["O", 0.1694, 0.5314, 0.2363], ["Ta", 0.7846, 0.4924, 0.9521], ["Ta", 0.6718, 0.6818, 0.5958], ["Sr", 0.4441, 0.852, 0.7339], ["Ta", 0.4491, 0.4435, 0.2937], ["N", 0.624, 0.0295, 0.9824], ["O", 0.7441, 0.8802, 0.1225], ["O", 0.4224, 0.0224, 0.3325], ["O", 0.6824, 0.0121, 0.3962], ["N", 0.3657, 0.4755, 0.4289], ["O", 0.4199, 0.0528, 0.7689], ["O", 0.6043, 0.7748, 0.9348], ["O", 0.8632, 0.1984, 0.7082], ["N", 0.3026, 0.9162, 0.529], ["N", 0.2016, 0.6272, 0.6579], ["N", 0.2189, 0.7705, 0.2452], ["O", 0.4259, 0.5238, 0.6551], ["Ta", 0.2239, 0.6563, 0.8338], ["Sr", 0.2433, 0.4761, 0.0479], ["O", 0.2068, 0.9731, 0.3139], ["N", 0.5758, 0.3995, 0.4031], ["Ta", 0.4418, 0.2736, 0.1205], ["N", 0.8514, 0.3914, 0.8563], ["O", 0.0736, 0.8351, 0.458], ["Ta", 0.3232, 0.0494, 0.4429], ["Ta", 0.9577, 0.309, 0.0993], ["O", 0.3547, 0.3333, 0.9842], ["O", 0.0485, 0.1926, 0.071], ["O", 0.8435, 0.6257, 0.9475], ["O", 0.391, 0.1275, 0.0499], ["O", 0.5195, 0.4111, 0.1433], ["O", 0.9762, 0.8159, 0.0498], ["O", 0.4366, 0.9276, 0.9654], ["O", 0.3251, 0.2811, 0.6917], ["O", 0.3467, 0.5757, 0.9025], ["O", 0.8265, 0.4683, 0.4077], ["Sr", 0.4588, 0.4163, 0.8422], ["Sr", 0.8057, 0.8193, 0.8994], ["O", 0.6312, 0.4909, 0.9407], ["N", 0.8998, 0.9978, 0.5888], ["O", 0.0187, 0.8508, 0.7998], ["N", 0.2883, 0.6867, 0.4553], ["Sr", 0.5635, 0.8611, 0.3841], ["O", 0.7765, 0.2165, 0.4333], ["Sr", 0.5383, 0.6144, 0.0733], ["Sr", 0.7339, 0.0845, 0.1675], ["Ta", 0.0886, 0.831, 0.9562], ["Sr", 0.9141, 0.7954, 0.5905], ["N", 0.4024, 0.5861, 0.2168], ["O", 0.9572, 0.6161, 0.5531], ["O", 0.5463, 0.7707, 0.5839], ["O", 0.5808, 0.207, 0.1908], ["Sr", 0.9252, 0.8531, 0.2453], ["O", 0.8209, 0.2358, 0.0784], ["O", 0.6875, 0.5803, 0.2327], ["Ta", 0.2782, 0.6316, 0.2916], ["Ta", 0.4766, 0.0738, 0.9321], ["O", 0.5263, 0.2117, 0.8587]]}, "run_times": ["r²SCAN and HSE06 on the channel's crystal in our DFT code (8 atoms): 8 s on 16 vCPUs (Intel Xeon).", "melt, quench and vibrations of the glass with PET-MAD, 6 runs (101 atoms): 1,736 to 1,939 s each on 4 vCPUs (AMD EPYC).", "r²SCAN relaxation of the glass in our DFT code, 6 runs (101 atoms): 140 to 644 s each on 16 vCPUs (AMD EPYC, Intel Xeon).", "levels of the glass in our DFT code, once with HSE06 and twice with dielectric-dependent PBE0, 6 runs (101 atoms): 223 to 635 s each on 16 vCPUs (AMD EPYC, Intel Xeon).", "melt and quench of the insulator on the channel with PET-MAD, 10 runs (274 atoms): 1,279 to 1,775 s each on 16 vCPUs (AMD EPYC).", "r²SCAN relaxation of the stack in our DFT code, 10 runs (370 atoms): 214 to 928 s each on 16 vCPUs (AMD EPYC, Intel Xeon)."]}